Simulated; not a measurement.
{"formula": "Cs2Ga2Sb2O7", "space_group": "P-3m1", "property": "electric field gradients and quadrupole couplings", "method": {"name": "r²SCAN", "program": "dft", "known_error": "In our tests on 74 crystals, 83 quadrupole couplings of various elements lay typically 10% from the measured ones, and within 25% four times in five, though small ones can be far off."}, "notes": ["The gradients are for atoms at rest. Vzz is the tensor's principal value of largest size. A coupling is the size of eQVzz/h, for the isotope's tabulated quadrupole moment Q (Stone, IAEA, INDC(NDS)-0833, 2021). A site's number counts its element's sites in the structure's order.", "Spin–orbit coupling is left out, which can move the gradients at and beside Sb. In our tests it moved some heavy elements' by next to nothing, and Bi's in Bi₂Se₃ by over half.", "The remaining notes are on the crystal's structure and ground state.", "The gap in r²SCAN is typically 20 to 30% too narrow, by our tests."], "values": {"sites": {"Cs": {"Vzz_1e21_V_per_m2": 4.08, "asymmetry": 0.0, "isotope": "133Cs", "quadrupole_coupling_size_MHz": 0.338, "highest_NQR_line_MHz": 0.072}, "Ga": {"Vzz_1e21_V_per_m2": -1.98, "asymmetry": 0.0, "isotope": "69Ga", "quadrupole_coupling_size_MHz": 8.2, "highest_NQR_line_MHz": 4.1}, "Sb": {"Vzz_1e21_V_per_m2": -32.5, "asymmetry": 0.0, "Vzz_axis": "along c", "isotope": "121Sb", "quadrupole_coupling_size_MHz": 426, "highest_NQR_line_MHz": 128}, "O1": {"Vzz_1e21_V_per_m2": 10.5, "asymmetry": 0.0, "isotope": "17O", "quadrupole_coupling_size_MHz": 6.53, "highest_NQR_line_MHz": 1.96}, "O2": {"Vzz_1e21_V_per_m2": 8.36, "asymmetry": 0.56, "isotope": "17O", "quadrupole_coupling_size_MHz": 5.17, "highest_NQR_line_MHz": 1.47}}}, "structure": {"cell": {"a": 5.815, "c": 9.099}, "sites": [["Cs", "2d", "1/3", "2/3", 0.4043], ["Ga", "2c", 0, 0, 0.1958], ["Sb", "2d", "1/3", "2/3", 0.8468], ["O", "1a", 0, 0, 0], ["O", "6i", 0.1711, 0.8289, 0.7281]], "relaxed_in": "r²SCAN", "starting_structure": "a calculated one, made by putting other elements into a structure from the Materials Project or the Crystallography Open Database and relaxing it with the learned potential PET-OMat"}, "ground_state": {"method": "r²SCAN", "program": "dft", "energy_above_hull_meV_per_atom": 0, "magnetic_order": "none"}, "notes_on_the_results": {"notes": ["By Löwdin's projections, Sb's p orbital along the axis of Vzz holds 0.91 electrons, and the two across it 0.53 each on average. These counts move charge from anions to cations, so they compare only between sites with like neighbours, and to about 0.03 electron. In our tests such counts followed large changes of a gradient, but not always those of about 10%."]}, "run_times": {"this_property": ["r²SCAN single point with electric field gradients (13 atoms, 196 k-points): 20 s on 4 vCPUs (Intel Xeon).", "r²SCAN single point (13 atoms, 196 k-points): 22 s on 4 vCPUs (Intel Xeon).", "Together these used 2.8 vCPU-minutes."]}}